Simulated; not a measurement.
{"formula": "C10H24Mn2O14", "space_group": "P-1", "property": "orbital make-up of the electronic states", "method": {"name": "r²SCAN+rVV10, with Löwdin's projections of the states", "program": "our DFT code", "known_error": "In our tests on 61 crystals, our DFT code and VASP agreed within 0.05 eV on a centre and 1 point on a share nine times in ten, but another choice of orbitals often changes a share by 10 to 60% of itself, and typically moves a centre by 0.1 eV, or by 0.3 for an early metal's d and 0.7 for a metal's p."}, "notes": ["Our DFT code projects the states on free atoms' orbitals, made orthogonal by Löwdin's method, and our own script averages over energy, so counts and shares are approximate.", "A shell's centre is the mean energy of the middle 80% of its filled states, over all its element's atoms, and its marks are the means around their 10% and 90% points. Its count includes its share of the bonds, so a formally empty shell has one too.", "What a shell has below the lowest energy that is counted, as in the 2s bands of N, O and F, is left out, so its count can be short.", "Energies are from the valence-band top, and states are counted down to −12 eV. A shell may have gaps between its marks, so its centre is a mean and needn't be a level. Weight in a distant band can pull a mark far out, and the centre too.", "The shares of the highest filled and the lowest empty state are means over any states that are degenerate with them. Those within 0.3 eV can differ, since a flatter band nearby can outweigh that state.", "The rest of the states lies in shells that aren't named, such as most elements' outer s, or in no orbital, as between the atoms. Most metals' empty p shells aren't projected on, so their neighbours' counts and shares take in part of that weight.", "The remaining notes are on the crystal's structure and ground state.", "Without a U, the gap in r²SCAN+rVV10 of a compound with moments on an open d shell can be several times too narrow.", "r²SCAN+rVV10 can choose the wrong magnetic order, or give one to a crystal that really has none."], "values": {"filled_shells": {"Mn 3d": {"electrons_per_atom": 5.2, "centre_eV": -1.56, "lower_mark_eV": -4.6, "upper_mark_eV": -0.1}, "H 1s": {"electrons_per_atom": 0.5, "centre_eV": -6.95, "lower_mark_eV": -9.9, "upper_mark_eV": -3.8}, "C 2p": {"electrons_per_atom": 2.5, "centre_eV": -6.21, "lower_mark_eV": -8.9, "upper_mark_eV": -3.5}, "O 2p": {"electrons_per_atom": 4.9, "centre_eV": -5.18, "lower_mark_eV": -9.1, "upper_mark_eV": -2.6}}, "shares_within_0.3_eV_of_the_valence_band_top_percent": {"Mn 3d": 68, "O 2p": 26, "C 2p": 2, "the rest": 4}, "shares_within_0.3_eV_of_the_conduction_band_bottom_percent": {"C 2p": 39, "O 2p": 23, "Mn 3d": 22, "H 1s": 9, "the rest": 7}, "shares_of_the_highest_filled_state_percent": {"Mn 3d": 68, "O 2p": 26, "C 2p": 2, "the rest": 4}, "shares_of_the_lowest_empty_state_percent": {"C 2p": 41, "O 2p": 25, "Mn 3d": 14, "H 1s": 13, "the rest": 8}}, "structure": {"cell": {"a": 7.569, "b": 7.818, "c": 7.77, "alpha": 85.07, "beta": 81.72, "gamma": 70.67}, "sites": [["Mn", "2i", 0.2207, 0.1571, 0.1176], ["H", "2i", 0.0157, 0.3519, 0.8566], ["H", "2i", 0.0624, 0.8149, 0.089], ["H", "2i", 0.1898, 0.0932, 0.7359], ["H", "2i", 0.1937, 0.9201, 0.6477], ["H", "2i", 0.2048, 0.4515, 0.4888], ["H", "2i", 0.3001, 0.3737, 0.6835], ["H", "2i", 0.3165, 0.0908, 0.4469], ["H", "2i", 0.3031, 0.5795, 0.9399], ["H", "2i", 0.3434, 0.5208, 0.1542], ["H", "2i", 0.3663, 0.6836, 0.4412], ["H", "2i", 0.4435, 0.6331, 0.6465], ["H", "2i", 0.5081, 0.0779, 0.3279], ["C", "2i", 0.0787, 0.6237, 0.698], ["C", "2i", 0.2511, 0.4956, 0.5998], ["C", "2i", 0.405, 0.5677, 0.0303], ["C", "2i", 0.4101, 0.756, 0.0552], ["C", "2i", 0.411, 0.5725, 0.5382], ["O", "2i", 0.0405, 0.44, 0.2106], ["O", "2i", 0.0491, 0.7928, 0.6915], ["O", "2i", 0.0525, 0.2221, 0.9003], ["O", "2i", 0.2509, 0.88, 0.0826], ["O", "2i", 0.2629, 0.0074, 0.6456], ["O", "2i", 0.3694, 0.1289, 0.3319], ["O", "2i", 0.4356, 0.2166, 0.9473]], "relaxed_in": "r²SCAN+rVV10", "starting_structure": "a measured one from the Crystallography Open Database"}, "ground_state": {"method": "r²SCAN+rVV10", "program": "our DFT code", "energy_above_hull_meV_per_atom": 67, "magnetic_order": "antiferromagnetic"}, "notes_on_the_results": {"notes": ["The remaining notes are on the crystal's structure and ground state.", "Its volume ends 5% smaller than in the measured structure from which it began. The calculation leaves out thermal and zero-point expansion."]}, "run_times": {"this_property": ["Our DFT code, r²SCAN+rVV10 single point with density of states (50 atoms, 4×4×4 k-mesh, 8×8×8 k-mesh for the density of states, spin-polarised): 8.8 min on 16 vCPUs (AMD EPYC)."]}}